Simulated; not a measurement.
{"what": "The least recoil energy that knocks Al(OH₂) off a surface, as in sputtering and in the ion step of plasma atomic layer etching", "surface": "AlN(0001), with OH on three in four of the top Al atoms and H₂O on the rest", "kick": "It's given to the group Al(OH₂), led by its Al, along the outward normal. All its atoms get the same velocity, whereas a real collision usually hits one. Of a recoil of the Al alone, only 60% would be the motion of the group as a whole, so its threshold could be quite different.", "series": "Other records change the material, its ending, the modifier, its coverage, the kicked atoms or the angle.", "method": "Born–Oppenheimer molecular dynamics in plane-wave PAW DFT, with r²SCAN in VASP, a cutoff of 400 eV and no dipole correction. It has Γ alone, Gaussian smearing of 0.08 eV, whose free energy it follows, and the PAW files Al, H, N and O.", "search": "The kicked atoms are given one common velocity, and the rest start still, at 0 K. Velocity Verlet moves them on VASP's forces, with no thermostat and a time step that keeps each move under about 0.1 Å. As bonds stretch, the electrons are solved again from spin-polarised starts, and a lower state is taken. A trial near the threshold then goes back to about where that state became the lower. The energy that it still gains is added to the outward motion of the kicked atoms and their ligands. A trial ends once the leading atom has turned back, or has come clear, with whatever it carries, by 2.5 Å more than the covalent radii's sum and at least 4 Å, or by 0.8 Å less once it's over the whole slab and pulled by under 0.2 eV/Å. One that does neither in 1.6 ps or 700 steps, or that nears the slab's next image, counts as not leaving. One that is clear counts as leaving if it has energy to spare. That is its kinetic energy along the normal, less the binding that remains and the numerical drift of the total energy, of which a hot molecule, or one with atoms that weren't kicked, is charged only its rise's share. The binding comes from the slab and the fragment calculated apart, each neutral and as it stands. Kicks are tried until one that takes it off and one that doesn't lie within 6%. That assumes that a stronger kick never does less, which can fail where the atom runs into others or can take them with it. Where that seemed likely, a weaker kick was tried too.", "limits": "This is one site and one direction, and counts only the first flight. What leaves is taken to be neutral, and the electrons stay in their lowest state that was found. Their total spin is free to change, which a real flight may be too quick for, and would then cost more. There are no vibrations, which would spread the threshold, and no spin–orbit coupling, which would lower it for a heavy open-shell atom. It isn't the ion energy at which sputtering begins, since an ion passes on only part of its energy, and that has to be turned outwards.", "check_against_measurements": "Three thresholds in r²SCAN were checked against electron-beam damage. A threshold's largest part is the energy to free an atom, which was checked by 24 elements' cohesive energies, without zero-point or spin–orbit terms. In r²SCAN those are a mean of 0.36 eV (6%) off, and the differences between elements 0.51 eV (25%), of which 94% have the right sign. The three thresholds meet the marks that were set beforehand, and those differences miss theirs, of 20%. Neither check has a surface of this sort, so it's unchecked.", "slab": "Al₄₈H₂₄N₄₈O₁₂, over 100 Å². The slab was cut from the bulk crystal, with 4 bilayers, and H on three in four of the back's N atoms, which fills its bands. The lowest 2 bilayers and those H are held. The top's arrangement is the lowest in DFT of several that annealing with the learned potential PET-MAD-S proposed. The slab is undoped, so the field of the crystal's spontaneous polarisation isn't screened by carriers. Its lowest empty level lies at its back, which narrows its gap and can take an adsorbate's electron. A search found a rearranged form of the unmodified surface that r²SCAN+rVV10 puts 2.12 eV a cell lower, which wasn't used. Its lattice is r²SCAN+rVV10's, from our DFT code. Its free atoms were relaxed in r²SCAN in VASP, to a largest force of 0.03 eV/Å.", "threshold_in_r²SCAN": {"eV": 24.5, "between_eV": [23.91, 25.23], "found": "where the spare energy vanishes, by interpolation", "the_Al_leaves_just_above_it_as": "Al"}, "doubts": ["Some of these results are doubtful; see the notes after them."], "the_kicked_atoms": {"about": "In r²SCAN, before the kick. Bonds are judged by distance, up to 1.25 times the covalent radii's sum, but none is counted between a compound's cations, and only one for an H on a non-metal. Bader's charges scatter by about 0.1 e between like atoms.", "kicked_mass_Da": 45.0, "depth_of_the_Al_under_the_highest_atom_Å": 2.36, "bonds_to_the_rest_Å": {"Al–N": [1.87, 1.87, 1.88]}, "bonds_within_the_group_Å": {"Al–O": [1.86], "H–O": [0.99], "O–H": [1.03]}, "Bader_charges_e": {"the_kicked_Al": 2.41, "the_whole_group": 2.36, "mean_of_the_atoms_that_hold_it": {"N": -2.38}}, "the_slab's_gap_on_these_k_points_eV": 3.88}, "frozen_removal_energy": {"about": "The energy to take the kicked atoms far away with every atom frozen, theirs and the slab's, as single points on the r²SCAN structure. The slab and the free atoms are each neutral, and each the lowest that a few starting spins led to. The other methods start from r²SCAN's electronic states, and only rVV10 has long-range dispersion. Nothing relaxes, so it's more than a desorption energy.", "eV": {"r²SCAN": 15.0, "r²SCAN+rVV10": 15.34, "PBEsol": 15.13, "RPBE": 13.3, "HSE06": 14.86}, "the_methods": "agree that it costs energy", "spread_eV": 2.04, "spread_%_of_r²SCAN's": 13.6, "moments_in_r²SCAN_μB": {"free Al(OH₂)": 1, "the slab that is left": 1.0}}, "tests_of_the_method": {"The frozen removal energy in r²SCAN on a shifted 2×2 mesh": {"eV": 15.05, "difference_eV": 0.05, "difference_%": 0.3}}, "structure": {"about": "In Å, with atoms counted from 0.", "cell": [[10.752, 0.0, 0.0], [-5.376, 9.311, 0.0], [0.0, 0.0, 25.4]], "symbols": ["N", "N", "N", "N", "N", "N", "N", "N", "N", "N", "N", "N", "Al", "Al", "Al", "Al", "Al", "Al", "Al", "Al", "Al", "Al", "Al", "Al", "N", "N", "N", "N", "N", "N", "N", "N", "N", "N", "N", "N", "Al", "Al", "Al", "Al", "Al", "Al", "Al", "Al", "Al", "Al", "Al", "Al", "N", "N", "N", "N", "N", "N", "N", "N", "N", "N", "N", "N", "Al", "Al", "Al", "Al", "Al", "Al", "Al", "Al", "Al", "Al", "Al", "Al", "N", "N", "N", "N", "N", "N", "N", "N", "N", "N", "N", "N", "Al", "Al", "Al", "Al", "Al", "Al", "Al", "Al", "Al", "Al", "Al", "Al", "H", "H", "H", "H", "H", "H", "H", "H", "H", "O", "H", "H", "O", "H", "O", "H", "O", "H", "O", "H", "O", "H", "H", "O", "H", "O", "H", "H", "O", "H", "O", "H", "O", "H", "O", "H"], "positions": [[-0.896, 4.656, 3.023], [-0.898, 7.76, 3.023], [-3.583, 9.31, 3.023], [1.793, 3.105, 3.023], [1.793, 6.206, 3.023], [4.48, 1.552, 3.023], [4.478, 4.656, 3.023], [4.48, 7.759, 3.023], [7.169, 0.002, 3.023], [7.169, 3.102, 3.023], [-3.583, 6.209, 3.023], [9.854, 1.552, 3.022], [-1.755, 6.144, 3.587], [3.62, 0.064, 3.588], [0.896, 1.552, 3.617], [0.823, 4.656, 3.587], [0.896, 7.76, 3.617], [3.621, 3.04, 3.587], [3.62, 6.271, 3.587], [3.621, 9.248, 3.588], [6.199, 1.552, 3.587], [6.272, 4.655, 3.618], [6.199, 7.759, 3.588], [-1.756, 3.167, 3.588], [-1.792, 6.208, 5.482], [3.584, 0.0, 5.482], [0.896, 1.552, 5.482], [0.896, 4.656, 5.482], [0.896, 7.759, 5.482], [3.584, 3.104, 5.482], [3.584, 6.208, 5.482], [8.96, 0.0, 5.482], [6.272, 1.552, 5.482], [6.272, 4.656, 5.482], [-4.48, 7.759, 5.482], [-1.792, 3.104, 5.482], [-0.896, 4.656, 6.071], [-0.896, 7.759, 6.071], [1.792, 0.0, 6.071], [1.792, 3.104, 6.071], [1.792, 6.208, 6.071], [4.48, 1.552, 6.071], [4.48, 4.656, 6.071], [4.48, 7.759, 6.071], [7.168, 0.0, 6.071], [7.168, 3.104, 6.071], [-3.584, 6.208, 6.071], [-0.896, 1.552, 6.071], [-0.883, 4.65, 7.957], [-0.897, 7.761, 7.959], [1.781, 0.008, 7.951], [1.797, 3.105, 7.961], [1.788, 6.212, 7.965], [4.485, 1.554, 7.958], [4.481, 4.655, 7.959], [4.484, 7.755, 7.95], [1.79, 9.305, 7.962], [7.16, 3.11, 7.955], [7.172, 6.197, 7.95], [9.847, 1.556, 7.948], [-1.787, 6.193, 8.559], [3.576, 0.01, 8.547], [0.88, 1.565, 8.559], [0.904, 4.653, 8.592], [0.892, 7.758, 8.573], [3.59, 3.103, 8.586], [3.587, 6.207, 8.571], [3.592, 9.306, 8.556], [6.277, 1.556, 8.571], [6.268, 4.657, 8.585], [6.276, 7.749, 8.549], [8.951, 3.11, 8.57], [-1.772, 6.19, 10.435], [3.551, 0.006, 10.431], [0.856, 1.563, 10.432], [0.925, 4.651, 10.495], [0.871, 7.769, 10.478], [3.603, 3.089, 10.479], [3.587, 6.218, 10.451], [3.593, 9.295, 10.435], [6.287, 1.543, 10.463], [6.266, 4.67, 10.467], [-4.459, 7.748, 10.426], [8.937, 3.117, 10.445], [-0.887, 4.634, 11.086], [-0.931, 7.757, 10.982], [1.755, 0.011, 10.963], [1.801, 3.07, 11.084], [1.806, 6.22, 11.072], [4.489, 1.523, 11.075], [4.475, 4.669, 11.083], [4.504, 7.756, 11.056], [1.809, 9.308, 11.006], [7.154, 3.12, 11.088], [-3.565, 6.208, 11.059], [9.812, 1.561, 11.052], [-0.886, 7.76, 2.001], [1.787, 0.009, 2.001], [1.787, 3.095, 2.001], [1.786, 6.216, 2.001], [4.49, 4.656, 2.001], [1.787, 9.302, 2.001], [7.163, 3.113, 2.0], [7.163, 6.198, 2.001], [-0.886, 1.552, 2.0], [-0.944, 4.507, 12.829], [-0.233, 4.924, 13.33], [7.648, 2.862, 13.368], [-1.201, 7.819, 12.806], [-1.181, 8.78, 13.093], [1.518, 0.075, 12.797], [-4.727, 8.905, 13.025], [1.795, 2.703, 12.813], [1.521, 1.051, 13.059], [1.87, 6.483, 12.828], [2.609, 6.015, 13.252], [4.531, 1.134, 12.799], [5.243, 1.566, 13.293], [5.088, 4.355, 13.302], [4.363, 4.795, 12.834], [2.539, 3.051, 13.322], [4.706, 7.903, 12.811], [4.953, 7.063, 13.227], [8.241, 0.166, 13.133], [2.014, 9.064, 12.836], [2.012, 8.047, 13.024], [6.921, 3.195, 12.83], [-3.095, 5.565, 13.24], [-3.37, 6.394, 12.818], [-2.081, 7.326, 13.016], [9.553, 1.482, 12.794], [-0.949, 2.31, 13.236]], "held_atoms": [0, 1, 2, 3, 4, 5, 6, 7, 8, 9, 10, 11, 12, 13, 14, 15, 16, 17, 18, 19, 20, 21, 22, 23, 24, 25, 26, 27, 28, 29, 30, 31, 32, 33, 34, 35, 36, 37, 38, 39, 40, 41, 42, 43, 44, 45, 46, 47, 96, 97, 98, 99, 100, 101, 102, 103, 104], "kicked_atoms": [92, 123, 124, 125], "direction_of_the_kick": [0, 0, 1], "moves_of_over_0.2_Å_by_the_end_of_the_trial_at_25.23_eV": {"N 76": [-0.13, -0.21, -0.02], "N 78": [-0.03, 0.0, 0.2], "N 79": [0.29, -0.02, -0.02], "N 80": [-0.2, 0.28, -0.05], "Al 88": [-0.03, 0.05, 0.2], "Al 92": [0.55, 0.3, 5.74], "Al 95": [-0.04, 0.01, 0.23], "H 106": [-0.27, 0.27, 0.07], "H 107": [0.3, 0.29, 0.01], "H 111": [-0.11, -0.16, 0.06], "H 113": [-0.14, -0.07, 0.13], "H 117": [-0.21, 0.07, 0.16], "H 118": [0.31, -0.1, -0.01], "O 119": [0.17, -0.26, 0.1], "O 121": [0.15, -0.1, 0.18], "H 122": [0.29, -0.08, 0.13], "H 123": [0.17, -0.46, 6.33], "O 124": [0.27, -0.3, 6.08], "H 125": [-0.46, 0.45, 6.48], "O 126": [0.17, 0.15, 0.14], "O 130": [0.1, 0.02, 0.2], "H 131": [0.24, -0.03, 0.17]}}, "notes_on_the_results": {"doubts": ["So the kick that the Al needs doesn't show how strongly it's held."]}, "run_times": ["r²SCAN relaxation in VASP (132 atoms): 327 s on 32 vCPUs (AMD EPYC).", "single point in VASP (r²SCAN), 7 runs (128 to 132 atoms): 52 to 567 s each on 32 vCPUs (AMD EPYC, Intel Xeon).", "single points of a free atom or molecule in VASP, in several spin states (r²SCAN), 2 runs (1 to 4 atoms): 30 to 43 s each on 16 vCPUs (AMD EPYC).", "a leg of a r²SCAN trajectory in VASP, 10 runs (132 atoms): 696 to 5,373 s each on 32 vCPUs (AMD EPYC).", "single points in VASP (r²SCAN, r²SCAN+rVV10, PBEsol, RPBE), 2 runs (128 to 132 atoms): 120 to 296 s each on 32 vCPUs (AMD EPYC, Intel Xeon).", "single points of a free atom or molecule in VASP, in several spin states (r²SCAN, r²SCAN+rVV10, PBEsol, RPBE) (4 atoms): 54 s on 16 vCPUs (AMD EPYC).", "r²SCAN single point in VASP, with Bader's charges by critic2 (132 atoms): 109 s on 32 vCPUs (AMD EPYC).", "single points in VASP (r²SCAN, HSE06), 2 runs (128 to 132 atoms): 367 to 613 s each on 32 vCPUs (AMD EPYC).", "single points of a free atom or molecule in VASP, in several spin states (r²SCAN, HSE06) (4 atoms): 114 s on 16 vCPUs (AMD EPYC)."]}